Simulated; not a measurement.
{"formula": "Y2Te3", "space_group": "P-1", "property": "orbital make-up of the electronic states", "method": {"name": "r²SCAN+rVV10, with Löwdin's projections of the states", "program": "our DFT code", "known_error": "In our tests on 61 crystals, our DFT code and VASP agreed within 0.05 eV on a centre and 1 point on a share nine times in ten, but another choice of orbitals often changes a share by 10 to 60% of itself, and typically moves a centre by 0.1 eV, or by 0.3 for an early metal's d and 0.7 for a metal's p."}, "notes": ["Our DFT code projects the states on free atoms' orbitals, made orthogonal by Löwdin's method, and our own script averages over energy, so counts and shares are approximate.", "A shell's centre is the mean energy of the middle 80% of its filled states, over all its element's atoms, and its marks are the means around their 10% and 90% points. Its count includes its share of the bonds, so a formally empty shell has one too.", "Energies are from the valence-band top, and states are counted down to −17 eV. A shell may have gaps between its marks, so its centre is a mean and needn't be a level. Weight in a distant band can pull a mark far out, and the centre too.", "The shares of the highest filled and the lowest empty state are means over any states that are degenerate with them. Those within 0.3 eV can differ, since a flatter band nearby can outweigh that state.", "The rest of the states lies in shells that aren't named, such as most elements' outer s, or in no orbital, as between the atoms. Most metals' empty p shells aren't projected on, so their neighbours' counts and shares take in part of that weight.", "The d shell of Y is wide enough to take in part of the neighbours' states, so its weight in the filled states can be too high.", "These states are calculated without spin–orbit coupling, which would split Te 5p.", "The remaining notes are on the crystal's structure and ground state.", "Without spin–orbit coupling, a narrow gap in r²SCAN+rVV10 of a compound of Sb, Te, Hg or Tl can be too wide as well as too narrow.", "With spin–orbit coupling a gap in r²SCAN+rVV10 is usually too narrow, so it needn't be nearer the real one than the gap without."], "caution": "The crystal's structure or ground state is in some doubt; see the notes after the results.", "structure": {"cell": {"a": 7.527, "b": 7.528, "c": 14.47, "alpha": 94.94, "beta": 94.99, "gamma": 120.01}, "sites": [["Y", "1a", 0, 0, 0], ["Y", "1h", 0.5, 0.5, 0.5], ["Y", "2i", 0.0817, 0.7481, 0.2449], ["Y", "2i", 0.1711, 0.8378, 0.5135], ["Y", "2i", 0.332, 0.6659, 0], ["Te", "2i", 0.0416, 0.3741, 0.126], ["Te", "2i", 0.1341, 0.1195, 0.3754], ["Te", "2i", 0.2027, 0.5269, 0.6246], ["Te", "2i", 0.2924, 0.2916, 0.8754], ["Te", "2i", 0.3757, 0.0421, 0.1245], ["Te", "2i", 0.4441, 0.7832, 0.3754]], "relaxed_in": "r²SCAN+rVV10", "starting_structure": "a guess, made by putting other elements into another crystal's structure, and relaxing or resizing it with learned potentials"}, "values": {"filled_shells": {"Y 4d": {"electrons_per_atom": 1.8, "centre_eV": null, "lower_mark_eV": null, "upper_mark_eV": -1.2}, "Te 5s": {"electrons_per_atom": 1.7, "centre_eV": -10.47, "lower_mark_eV": -10.9, "upper_mark_eV": -9.7}, "Te 5p": {"electrons_per_atom": 4.6, "centre_eV": -2.03, "lower_mark_eV": -3.3, "upper_mark_eV": -0.9}}, "shares_within_0.3_eV_of_the_valence_band_top_percent": {"Te 5p": 92, "Y 4d": 6, "the rest": 2}, "shares_within_0.3_eV_of_the_conduction_band_bottom_percent": {"Y 4d": 85, "Te 5p": 9, "the rest": 5}, "shares_of_the_highest_filled_state_percent": {"Te 5p": 98, "the rest": 1}, "shares_of_the_lowest_empty_state_percent": {"Y 4d": 85, "Te 5p": 8, "the rest": 6}}, "ground_state": {"method": "r²SCAN+rVV10", "program": "our DFT code", "energy_above_hull_meV_per_atom": 11, "magnetic_order": "none"}, "notes_on_the_results": {"notes": ["Part of Y 4d lies far down, among the s bands, which pull its lower mark down to −8.8 eV, and can pull its centre too, which comes out at −2.67 eV, so neither is given as a value.", "The remaining notes are on the crystal's structure and ground state.", "The crystal lies 11 meV per atom above another structure of this formula, one from the Materials Project in space group Fddd.", "The ground state's band edges weren't searched for again with spin–orbit coupling, so its gap with that may be too wide."]}, "run_times": {"this_property": ["Our DFT code, r²SCAN+rVV10 single point with density of states (20 atoms, 48 k-points, 324-point k-mesh for the density of states): 3.5 min on 16 vCPUs (AMD EPYC)."]}}